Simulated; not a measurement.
{"formula": "CsNaBiF6", "space_group": "P-31c", "property": "a calculation that gave no result", "of": {"calculation": "a fit to the energies of spin orders", "settings": {"transition": "Curie"}}, "method": {"name": "a fit to the energies of spin orders, for the crystal as relaxed in r²SCAN", "program": "The DFT code for the ground state"}, "notes": ["The remaining notes are on the crystal's structure and ground state.", "r²SCAN can choose the wrong magnetic order, or give one to a crystal that really has none."], "caution": "The crystal's structure or ground state is in some doubt; see the notes after the results.", "structure": {"cell": {"a": 5.998, "c": 12.694}, "sites": [["Cs", "2b", 0, 0, 0], ["Na", "2c", "1/3", "2/3", 0.25], ["Bi", "2d", "2/3", "1/3", 0.25], ["F", "12i", 0.0209, 0.3929, 0.6553]], "relaxed_in": "r²SCAN", "starting_structure": "a calculated one from the Alexandria database"}, "ground_state": {"method": "r²SCAN", "program": "dft", "energy_above_hull_meV_per_atom": 67, "magnetic_order": "ferromagnetic", "kind_of_order_is_decided_in_this_method": false}, "notes_on_the_results": {"notes": ["The calculation in r²SCAN gave no ordering temperature. The couplings were to be fitted to the energies of collinear orders. 13 runs were made, in cells of up to 36 atoms, of which 11 are left out, for moments that changed their sizes or directions. The k-meshes have 30 to 75 points. That leaves too few to fix the couplings, so there are no values. Spins that turn over or change size with their order don't follow a Heisenberg model.", "The remaining notes are on the crystal's structure and ground state.", "The magnetic order is undecided, since a rougher run with opposed spins, which are slight within the atomic spheres, ended near or below parallel spins and wasn't followed up.", "In r²SCAN, a gap as narrow as this crystal's is often half the real one, or less.", "By the formula's charges, its Bi has a partly filled s shell, so in the real crystal those ions may split into two valences, and have no moments. In our tests the lowest forms of BaBiO₃, SrBiO₃ and BiO₂ had two Bi sites and no moments."]}, "run_times": {"this_calculation": ["r²SCAN single point, 10 runs (spin-polarised): from 11 s to 70 s (both of those: 18 atoms, 75 k-points) on 16 vCPUs (Intel Xeon), summing to 5.0 min.", "r²SCAN single point, 3 runs (18 atoms, 75 k-points, spin-polarised): 28 to 45 s each on 4 vCPUs (Intel Xeon), summing to 1.7 min.", "Together these used 86 vCPU-minutes."]}}